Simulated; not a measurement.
{"formula": "Na3Pa2NpN6", "space_group": "C2/m", "property": "Bader charges", "method": {"name": "r²SCAN, with Bader's analysis of the density", "program": "our DFT code", "known_error": "In our tests on over 100 crystals, our DFT code's and VASP's mean charges of an element differed by 0.01 e in the median, and by about 0.3 e at most, in perchlorates, where our DFT code's match a calculation with all the electrons."}, "notes": ["A Bader charge is not an oxidation state: in a salt it's usually smaller, and in an alloy it also counts how the atoms share the space.", "Our own script averages the atoms' charges, and gives any maximum of the density on a bond between two like atoms of a non-metal or metalloid to those atoms.", "The values leave out spin–orbit coupling.", "The remaining notes are on the crystal's structure and ground state.", "A partly filled 5f shell has several states in r²SCAN, and a calculation can end in one that is up to 0.1 eV per atom above the lowest, with another gap and another ranking of the magnetic orders.", "The ground state's moments on neptunium are the spins alone, without the orbital moments that spin–orbit coupling brings. The real moments on neptunium, and their order, may be quite different, or they may vanish.", "r²SCAN can choose the wrong magnetic order, or give one to a crystal that really has none."], "caution": "The crystal's structure or ground state is in some doubt; see the notes after the results.", "structure": {"cell": {"a": 6.176, "b": 10.619, "c": 5.988, "beta": 110.38}, "sites": [["Na", "2a", 0, 0, 0], ["Na", "4g", 0, 0.3396, 0], ["Pa", "4h", 0, 0.1655, 0.5], ["Np", "2d", 0, 0.5, 0.5], ["N", "4i", 0.2241, 0, 0.6875], ["N", "8j", 0.223, 0.3374, 0.6808]], "relaxed_in": "r²SCAN", "starting_structure": "a calculated one from the Alexandria database"}, "values": {"mean_charges_e": {"Na": 0.84, "Pa": 2.5, "Np": 2.22, "N": -1.62}, "mean_basin_volumes_Å3": {"Na": 9.2, "Pa": 17.5, "Np": 16.8, "N": 17.5}}, "ground_state": {"method": "r²SCAN", "program": "our DFT code", "energy_above_hull_meV_per_atom": null, "magnetic_order": "antiferromagnetic", "kind_of_order_is_decided_in_this_method": false}, "notes_on_the_results": {"notes": ["The remaining notes are on the crystal's structure and ground state.", "The magnetic order is undecided, since the lowest states are too close to rank with confidence.", "The gap depends on the order: in r²SCAN and on the same k-points, another state, with a net moment of 2.0 μB per formula unit, has a gap that is 0.13 eV narrower.", "r²SCAN puts the filled 5f levels of neptunium too high and the empty ones too low, so the real gap may be much wider than r²SCAN's. Spin–orbit coupling, which is left out, splits the 5f bands of protactinium and neptunium, and may change the band gap markedly.", "The f electrons can settle in several states here, and a plain start needn't reach the lowest. So after a first relaxation and search of the magnetic orders, our DFT code searched for it, on coarse settings and with no symmetry imposed. The r²SCAN structure and order were then found again, starting from that search's orbitals. A lower state may still exist, as in a larger cell. The crystal isn't compared with competing phases, since their orbitals weren't searched in that way. The ground state wasn't run with spin–orbit coupling."]}, "run_times": {"this_property": ["Our DFT code, r²SCAN single point with Bader charges (24 atoms, 108 k-points, spin-polarised): 16 min on 4 vCPUs (Intel Xeon)."]}}